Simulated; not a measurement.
{"series": "Core levels of the products of the adsorption of Si(OEt)4 on metals with adsorbed O", "what_changes": "the metal, with its usual cover of O", "about": "These values are gathered from the members' own records, and the series may have further members that aren't given here. A pair of members is compared in the methods that have both. The methods disagree on it if two put it in opposite orders, each by more than any stated margin, and it's otherwise too close to tell if one is within that margin. Signs are counted likewise. A percentage is null where the mean size is within the margin. Agreement between methods doesn't show that they're right.", "quantities": [{"quantity": "Si 2p3/2 binding energy from the Fermi level, in eV", "methods_and_checks": ["Plane-wave PAW DFT in VASP 6.6.1, as the difference of total energies with and without a core hole, corrected on a surface for the hole's periodic images. Each functional takes the same structure, which r²SCAN+rVV10 in our DFT code relaxed, mostly from a learned potential's proposal. Each element's binding energies are tied to one measured line, so the functionals' agreement on their size shows little, and it's their changes between members that test them. The runs have a frozen core, and on our test molecules r²SCAN's 2p shifts of Al, Si, P and S were on average 6 to 7% larger than all-electron PySCF's, by up to 0.6 eV, and some metals' were off by as large a share or more. A small shift whose initial- and final-state parts nearly cancel can be off by a larger one. A member with unlike atoms of an element gives the sort that its note names. Unless the quantity names an element, that atom can be of another element from one member to the next, as the one that binds comes first. Outside metals each face has its own zero, its vacuum level, so a change of binding energy between faces includes that of their potentials, and spectra wouldn't show it as it stands. Members can differ in their site and coverage, and their own records have the known errors."], "members": [{"member": "Mo(110), with half a layer of O in threefold hollows (2×1)", "note": "2p3/2 of Si in C6H15O3Si, bonded to 3 O, and to O of the surface; its sort is unchecked against measurements", "r²SCAN": 102.55, "RPBE": 102.46, "PBEsol": 102.37}, {"member": "Ir(111), with a quarter layer of O in fcc hollows (2×2)", "note": "2p3/2 of Si in C6H15O3Si, bonded to 3 O, and to O of the surface; its sort is unchecked against measurements", "r²SCAN": 101.37, "RPBE": 101.28, "PBEsol": 101.26}], "agreement": {"margin": 0.1, "all methods": {"on_each_member's_sign": {"agree": 2, "disagree": 0}, "on_each_pair's_order": {"agree": 1, "disagree": 0}}, "RPBE against r²SCAN": {"on_each_member's_sign": {"agree": 2, "disagree": 0}, "on_each_pair's_order": {"agree": 1, "disagree": 0}, "mean_difference": -0.09, "mean_absolute_difference_as_percent_of_the_mean_size": 0.1, "mean_absolute_difference_in_changes_between_members_as_percent_of_their_mean_size": 0.0}, "PBEsol against r²SCAN": {"on_each_member's_sign": {"agree": 2, "disagree": 0}, "on_each_pair's_order": {"agree": 1, "disagree": 0}, "mean_difference": -0.145, "mean_absolute_difference_as_percent_of_the_mean_size": 0.1, "mean_absolute_difference_in_changes_between_members_as_percent_of_their_mean_size": 5.9}}}, {"quantity": "shift from free Si(OEt)4's Si bonded to 4 O, in eV", "methods_and_checks": ["Plane-wave PAW DFT in VASP 6.6.1, as the difference of total energies with and without a core hole, corrected on a surface for the hole's periodic images. Each functional takes the same structure, which r²SCAN+rVV10 in our DFT code relaxed, mostly from a learned potential's proposal. Each element's binding energies are tied to one measured line, so the functionals' agreement on their size shows little, and it's their changes between members that test them. The runs have a frozen core, and on our test molecules r²SCAN's 2p shifts of Al, Si, P and S were on average 6 to 7% larger than all-electron PySCF's, by up to 0.6 eV, and some metals' were off by as large a share or more. A small shift whose initial- and final-state parts nearly cancel can be off by a larger one. A member with unlike atoms of an element gives the sort that its note names. Unless the quantity names an element, that atom can be of another element from one member to the next, as the one that binds comes first. Outside metals each face has its own zero, its vacuum level, so a change of binding energy between faces includes that of their potentials, and spectra wouldn't show it as it stands. Members can differ in their site and coverage, and their own records have the known errors."], "members": [{"member": "Mo(110), with half a layer of O in threefold hollows (2×1)", "note": "2p3/2 of Si in C6H15O3Si, bonded to 3 O, and to O of the surface; counted from free Si(OEt)4's Si bonded to 4 O; its sort is unchecked against measurements", "r²SCAN": 0.14, "RPBE": 0.06, "PBEsol": 0.17}, {"member": "Ir(111), with a quarter layer of O in fcc hollows (2×2)", "note": "2p3/2 of Si in C6H15O3Si, bonded to 3 O, and to O of the surface; counted from free Si(OEt)4's Si bonded to 4 O; its sort is unchecked against measurements", "r²SCAN": -0.42, "RPBE": -0.56, "PBEsol": -0.37}], "agreement": {"margin": 0.1, "all methods": {"on_each_member's_sign": {"agree": 1, "disagree": 0, "too_close_to_tell": 1}, "on_each_pair's_order": {"agree": 1, "disagree": 0}}, "RPBE against r²SCAN": {"on_each_member's_sign": {"agree": 1, "disagree": 0, "too_close_to_tell": 1}, "on_each_pair's_order": {"agree": 1, "disagree": 0}, "mean_difference": -0.11, "mean_absolute_difference_as_percent_of_the_mean_size": 39.3, "mean_absolute_difference_in_changes_between_members_as_percent_of_their_mean_size": 10.7}, "PBEsol against r²SCAN": {"on_each_member's_sign": {"agree": 2, "disagree": 0}, "on_each_pair's_order": {"agree": 1, "disagree": 0}, "mean_difference": 0.04, "mean_absolute_difference_as_percent_of_the_mean_size": 14.3, "mean_absolute_difference_in_changes_between_members_as_percent_of_their_mean_size": 3.6}}}, {"quantity": "O 1s binding energy from the Fermi level, in eV", "methods_and_checks": ["Plane-wave PAW DFT in VASP 6.6.1, as the difference of total energies with and without a core hole, corrected on a surface for the hole's periodic images. Each functional takes the same structure, which r²SCAN+rVV10 in our DFT code relaxed, mostly from a learned potential's proposal. Each element's binding energies are tied to one measured line, so the functionals' agreement on their size shows little, and it's their changes between members that test them. The runs have a frozen core, and on our test molecules r²SCAN's 2p shifts of Al, Si, P and S were on average 6 to 7% larger than all-electron PySCF's, by up to 0.6 eV, and some metals' were off by as large a share or more. A small shift whose initial- and final-state parts nearly cancel can be off by a larger one. A member with unlike atoms of an element gives the sort that its note names. Unless the quantity names an element, that atom can be of another element from one member to the next, as the one that binds comes first. Outside metals each face has its own zero, its vacuum level, so a change of binding energy between faces includes that of their potentials, and spectra wouldn't show it as it stands. Members can differ in their site and coverage, and their own records have the known errors."], "members": [{"member": "Mo(110), with half a layer of O in threefold hollows (2×1)", "note": "1s of O in C2H5O, bonded to C, and to 3 Mo of the surface; its sort is unchecked against measurements", "r²SCAN": 531.9, "RPBE": 531.93, "PBEsol": 532.13}, {"member": "Ir(111), with a quarter layer of O in fcc hollows (2×2)", "note": "1s of O in C2H5O, bonded to C, and to Ir of the surface; its sort is unchecked against measurements", "r²SCAN": 529.55, "RPBE": 529.64, "PBEsol": 529.85}], "agreement": {"margin": 0.1, "all methods": {"on_each_member's_sign": {"agree": 2, "disagree": 0}, "on_each_pair's_order": {"agree": 1, "disagree": 0}}, "RPBE against r²SCAN": {"on_each_member's_sign": {"agree": 2, "disagree": 0}, "on_each_pair's_order": {"agree": 1, "disagree": 0}, "mean_difference": 0.06, "mean_absolute_difference_as_percent_of_the_mean_size": 0.0, "mean_absolute_difference_in_changes_between_members_as_percent_of_their_mean_size": 2.6}, "PBEsol against r²SCAN": {"on_each_member's_sign": {"agree": 2, "disagree": 0}, "on_each_pair's_order": {"agree": 1, "disagree": 0}, "mean_difference": 0.265, "mean_absolute_difference_as_percent_of_the_mean_size": 0.0, "mean_absolute_difference_in_changes_between_members_as_percent_of_their_mean_size": 3.0}}}, {"quantity": "shift from free Si(OEt)4's O bonded to C and Si, in eV", "methods_and_checks": ["Plane-wave PAW DFT in VASP 6.6.1, as the difference of total energies with and without a core hole, corrected on a surface for the hole's periodic images. Each functional takes the same structure, which r²SCAN+rVV10 in our DFT code relaxed, mostly from a learned potential's proposal. Each element's binding energies are tied to one measured line, so the functionals' agreement on their size shows little, and it's their changes between members that test them. The runs have a frozen core, and on our test molecules r²SCAN's 2p shifts of Al, Si, P and S were on average 6 to 7% larger than all-electron PySCF's, by up to 0.6 eV, and some metals' were off by as large a share or more. A small shift whose initial- and final-state parts nearly cancel can be off by a larger one. A member with unlike atoms of an element gives the sort that its note names. Unless the quantity names an element, that atom can be of another element from one member to the next, as the one that binds comes first. Outside metals each face has its own zero, its vacuum level, so a change of binding energy between faces includes that of their potentials, and spectra wouldn't show it as it stands. Members can differ in their site and coverage, and their own records have the known errors."], "members": [{"member": "Mo(110), with half a layer of O in threefold hollows (2×1)", "note": "1s of O in C2H5O, bonded to C, and to 3 Mo of the surface; counted from free Si(OEt)4's O bonded to C and Si; its sort is unchecked against measurements", "r²SCAN": -0.57, "RPBE": -0.6, "PBEsol": -0.37}, {"member": "Ir(111), with a quarter layer of O in fcc hollows (2×2)", "note": "1s of O in C2H5O, bonded to C, and to Ir of the surface; counted from free Si(OEt)4's O bonded to C and Si; its sort is unchecked against measurements", "r²SCAN": -2.29, "RPBE": -2.32, "PBEsol": -2.08}], "agreement": {"margin": 0.1, "all methods": {"on_each_member's_sign": {"agree": 2, "disagree": 0}, "on_each_pair's_order": {"agree": 1, "disagree": 0}}, "RPBE against r²SCAN": {"on_each_member's_sign": {"agree": 2, "disagree": 0}, "on_each_pair's_order": {"agree": 1, "disagree": 0}, "mean_difference": -0.03, "mean_absolute_difference_as_percent_of_the_mean_size": 2.1, "mean_absolute_difference_in_changes_between_members_as_percent_of_their_mean_size": 0.0}, "PBEsol against r²SCAN": {"on_each_member's_sign": {"agree": 2, "disagree": 0}, "on_each_pair's_order": {"agree": 1, "disagree": 0}, "mean_difference": 0.205, "mean_absolute_difference_as_percent_of_the_mean_size": 14.3, "mean_absolute_difference_in_changes_between_members_as_percent_of_their_mean_size": 0.6}}}, {"quantity": "C 1s binding energy from the Fermi level, in eV", "methods_and_checks": ["Plane-wave PAW DFT in VASP 6.6.1, as the difference of total energies with and without a core hole, corrected on a surface for the hole's periodic images. Each functional takes the same structure, which r²SCAN+rVV10 in our DFT code relaxed, mostly from a learned potential's proposal. Each element's binding energies are tied to one measured line, so the functionals' agreement on their size shows little, and it's their changes between members that test them. The runs have a frozen core, and on our test molecules r²SCAN's 2p shifts of Al, Si, P and S were on average 6 to 7% larger than all-electron PySCF's, by up to 0.6 eV, and some metals' were off by as large a share or more. A small shift whose initial- and final-state parts nearly cancel can be off by a larger one. A member with unlike atoms of an element gives the sort that its note names. Unless the quantity names an element, that atom can be of another element from one member to the next, as the one that binds comes first. Outside metals each face has its own zero, its vacuum level, so a change of binding energy between faces includes that of their potentials, and spectra wouldn't show it as it stands. Members can differ in their site and coverage, and their own records have the known errors."], "members": [{"member": "Mo(110), with half a layer of O in threefold hollows (2×1)", "note": "1s of C in C2H5O, bonded to 2 H, O and C; its sort is unchecked against measurements", "r²SCAN": 286.15, "RPBE": 286.11, "PBEsol": 286.1}, {"member": "Ir(111), with a quarter layer of O in fcc hollows (2×2)", "note": "1s of C in C2H5O, bonded to 2 H, O and C; its sort is unchecked against measurements", "r²SCAN": 284.74, "RPBE": 284.75, "PBEsol": 284.79}], "agreement": {"margin": 0.1, "all methods": {"on_each_member's_sign": {"agree": 2, "disagree": 0}, "on_each_pair's_order": {"agree": 1, "disagree": 0}}, "RPBE against r²SCAN": {"on_each_member's_sign": {"agree": 2, "disagree": 0}, "on_each_pair's_order": {"agree": 1, "disagree": 0}, "mean_difference": -0.015, "mean_absolute_difference_as_percent_of_the_mean_size": 0.0, "mean_absolute_difference_in_changes_between_members_as_percent_of_their_mean_size": 3.5}, "PBEsol against r²SCAN": {"on_each_member's_sign": {"agree": 2, "disagree": 0}, "on_each_pair's_order": {"agree": 1, "disagree": 0}, "mean_difference": 0.0, "mean_absolute_difference_as_percent_of_the_mean_size": 0.0, "mean_absolute_difference_in_changes_between_members_as_percent_of_their_mean_size": 7.1}}}, {"quantity": "shift from free Si(OEt)4's C bonded to 2 H, O and C, in eV", "methods_and_checks": ["Plane-wave PAW DFT in VASP 6.6.1, as the difference of total energies with and without a core hole, corrected on a surface for the hole's periodic images. Each functional takes the same structure, which r²SCAN+rVV10 in our DFT code relaxed, mostly from a learned potential's proposal. Each element's binding energies are tied to one measured line, so the functionals' agreement on their size shows little, and it's their changes between members that test them. The runs have a frozen core, and on our test molecules r²SCAN's 2p shifts of Al, Si, P and S were on average 6 to 7% larger than all-electron PySCF's, by up to 0.6 eV, and some metals' were off by as large a share or more. A small shift whose initial- and final-state parts nearly cancel can be off by a larger one. A member with unlike atoms of an element gives the sort that its note names. Unless the quantity names an element, that atom can be of another element from one member to the next, as the one that binds comes first. Outside metals each face has its own zero, its vacuum level, so a change of binding energy between faces includes that of their potentials, and spectra wouldn't show it as it stands. Members can differ in their site and coverage, and their own records have the known errors."], "members": [{"member": "Mo(110), with half a layer of O in threefold hollows (2×1)", "note": "1s of C in C2H5O, bonded to 2 H, O and C; counted from free Si(OEt)4's C bonded to 2 H, O and C; its sort is unchecked against measurements", "r²SCAN": -0.76, "RPBE": -0.86, "PBEsol": -0.73}, {"member": "Ir(111), with a quarter layer of O in fcc hollows (2×2)", "note": "1s of C in C2H5O, bonded to 2 H, O and C; counted from free Si(OEt)4's C bonded to 2 H, O and C; its sort is unchecked against measurements", "r²SCAN": -1.54, "RPBE": -1.66, "PBEsol": -1.47}], "agreement": {"margin": 0.1, "all methods": {"on_each_member's_sign": {"agree": 2, "disagree": 0}, "on_each_pair's_order": {"agree": 1, "disagree": 0}}, "RPBE against r²SCAN": {"on_each_member's_sign": {"agree": 2, "disagree": 0}, "on_each_pair's_order": {"agree": 1, "disagree": 0}, "mean_difference": -0.11, "mean_absolute_difference_as_percent_of_the_mean_size": 9.6, "mean_absolute_difference_in_changes_between_members_as_percent_of_their_mean_size": 2.6}, "PBEsol against r²SCAN": {"on_each_member's_sign": {"agree": 2, "disagree": 0}, "on_each_pair's_order": {"agree": 1, "disagree": 0}, "mean_difference": 0.05, "mean_absolute_difference_as_percent_of_the_mean_size": 4.3, "mean_absolute_difference_in_changes_between_members_as_percent_of_their_mean_size": 5.1}}}, {"quantity": "shift from free Si(OEt)4's C bonded to 3 H and C, in eV", "methods_and_checks": ["Plane-wave PAW DFT in VASP 6.6.1, as the difference of total energies with and without a core hole, corrected on a surface for the hole's periodic images. Each functional takes the same structure, which r²SCAN+rVV10 in our DFT code relaxed, mostly from a learned potential's proposal. Each element's binding energies are tied to one measured line, so the functionals' agreement on their size shows little, and it's their changes between members that test them. The runs have a frozen core, and on our test molecules r²SCAN's 2p shifts of Al, Si, P and S were on average 6 to 7% larger than all-electron PySCF's, by up to 0.6 eV, and some metals' were off by as large a share or more. A small shift whose initial- and final-state parts nearly cancel can be off by a larger one. A member with unlike atoms of an element gives the sort that its note names. Unless the quantity names an element, that atom can be of another element from one member to the next, as the one that binds comes first. Outside metals each face has its own zero, its vacuum level, so a change of binding energy between faces includes that of their potentials, and spectra wouldn't show it as it stands. Members can differ in their site and coverage, and their own records have the known errors."], "members": [{"member": "Mo(110), with half a layer of O in threefold hollows (2×1)", "note": "1s of C in C2H5O, bonded to 3 H and C; counted from free Si(OEt)4's C bonded to 3 H and C; its sort is unchecked against measurements", "r²SCAN": -0.41, "RPBE": -0.48, "PBEsol": -0.39}, {"member": "Ir(111), with a quarter layer of O in fcc hollows (2×2)", "note": "1s of C in C6H15O3Si, bonded to 3 H and C; the mean of 1 at -0.56 and 2 at 0.67 in r²SCAN; counted from free Si(OEt)4's C bonded to 3 H and C; its own record has a doubt; its sort is unchecked against measurements. With a hole in every cell the work function is under 2 eV, so the species probably draws too many electrons.", "r²SCAN": 0.26, "RPBE": 0.03, "PBEsol": 0.24}], "agreement": {"margin": 0.1, "all methods": {"on_each_member's_sign": {"agree": 1, "disagree": 0, "too_close_to_tell": 1}, "on_each_pair's_order": {"agree": 1, "disagree": 0}}, "RPBE against r²SCAN": {"on_each_member's_sign": {"agree": 1, "disagree": 0, "too_close_to_tell": 1}, "on_each_pair's_order": {"agree": 1, "disagree": 0}, "mean_difference": -0.15, "mean_absolute_difference_as_percent_of_the_mean_size": 44.8, "mean_absolute_difference_in_changes_between_members_as_percent_of_their_mean_size": 23.9}, "PBEsol against r²SCAN": {"on_each_member's_sign": {"agree": 2, "disagree": 0}, "on_each_pair's_order": {"agree": 1, "disagree": 0}, "mean_difference": 0.0, "mean_absolute_difference_as_percent_of_the_mean_size": 6.0, "mean_absolute_difference_in_changes_between_members_as_percent_of_their_mean_size": 6.0}}}, {"quantity": "shift from the substrate's own line, of a surface atom that the species has changed, in eV", "methods_and_checks": ["Plane-wave PAW DFT in VASP 6.6.1, as the difference of total energies with and without a core hole, corrected on a surface for the hole's periodic images. Each functional takes the same structure, which r²SCAN+rVV10 in our DFT code relaxed, mostly from a learned potential's proposal. Each element's binding energies are tied to one measured line, so the functionals' agreement on their size shows little, and it's their changes between members that test them. The runs have a frozen core, and on our test molecules r²SCAN's 2p shifts of Al, Si, P and S were on average 6 to 7% larger than all-electron PySCF's, by up to 0.6 eV, and some metals' were off by as large a share or more. A small shift whose initial- and final-state parts nearly cancel can be off by a larger one. A member with unlike atoms of an element gives the sort that its note names. Unless the quantity names an element, that atom can be of another element from one member to the next, as the one that binds comes first. Outside metals each face has its own zero, its vacuum level, so a change of binding energy between faces includes that of their potentials, and spectra wouldn't show it as it stands. Members can differ in their site and coverage, and their own records have the known errors."], "members": [{"member": "Mo(110), with half a layer of O in threefold hollows (2×1)", "note": "3d5/2 of surface Mo bonded to O and 10 Mo, and to O of the species; its sort is unchecked against measurements", "r²SCAN": 0.27, "RPBE": 0.23, "PBEsol": 0.23}, {"member": "Ir(111), with a quarter layer of O in fcc hollows (2×2)", "note": "4f7/2 of surface Ir bonded to 9 Ir, and to O of the species; its sort is unchecked against measurements", "r²SCAN": -0.11, "RPBE": -0.13, "PBEsol": -0.12}], "agreement": {"margin": 0.1, "all methods": {"on_each_member's_sign": {"agree": 2, "disagree": 0}, "on_each_pair's_order": {"agree": 1, "disagree": 0}}, "RPBE against r²SCAN": {"on_each_member's_sign": {"agree": 2, "disagree": 0}, "on_each_pair's_order": {"agree": 1, "disagree": 0}, "mean_difference": -0.03, "mean_absolute_difference_as_percent_of_the_mean_size": 15.8, "mean_absolute_difference_in_changes_between_members_as_percent_of_their_mean_size": 5.3}, "PBEsol against r²SCAN": {"on_each_member's_sign": {"agree": 2, "disagree": 0}, "on_each_pair's_order": {"agree": 1, "disagree": 0}, "mean_difference": -0.025, "mean_absolute_difference_as_percent_of_the_mean_size": 13.2, "mean_absolute_difference_in_changes_between_members_as_percent_of_their_mean_size": 7.9}}}]}